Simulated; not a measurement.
{"formula": "KLiUBr6", "space_group": "P-31c", "property": "relaxed structure and formation energy", "method": {"name": "r²SCAN+U (U = 1 eV on uranium)", "program": "dft", "known_error": "On oxides and halides of Ce and uranium in our tests, it missed measured formation enthalpies by 0.04 eV per atom on average."}, "notes": ["A learned potential took the relaxation's first steps, and DFT finished it. No distortion of lower symmetry was looked for, except any that an order of spins or orbitals brings, so the crystal may be unstable against one.", "The values with spin–orbit coupling rest on a further run, with no atom moved and the spins started along c. All the others leave it out.", "The hull is built from a list of measured and predicted phases of these elements, in the same method. Most of those were relaxed by a learned potential and then loosely by DFT, which in a few left the potential's cell as it was.", "The energies of the metals with a U, and of O₂, F₂ and Cl₂, each have a shift that is fitted to measured formation enthalpies.", "The formation energy is relative to bcc K, bcc Li, uranium's fitted energy and solid Br₂.", "Our list of phases has no other structure of this formula, so none was compared.", "The moments on uranium are the spins alone, without the orbital moment, which opposes the spin and is usually as large or larger. The real moments on uranium, and their order, may be quite different, or they may vanish.", "Uranium has no stable isotope, so this crystal is radioactive.", "The formation energy isn't corrected for spin–orbit coupling.", "In our tests on UO₂, CeO₂ and CeF₃, the gap in r²SCAN+U was about 1 to 3 eV too narrow (against the measured gaps in Chen and Kaltsoyannis, J. Phys. Chem. C 126, 11426, 2022; Lukens et al., Chemical Science, 2023; and Itoh et al., Journal of Luminescence, 2009).", "With spin–orbit coupling a gap in r²SCAN+U is usually too narrow, so it needn't be nearer the real one than the gap without.", "r²SCAN+U can choose the wrong magnetic order, or give one to a crystal that really has none."], "caution": "Some of these results are doubtful; see the notes after them.", "values": {"formation_energy_eV_per_atom": -1.749, "energy_above_hull_meV_per_atom": 10, "band_gap_eV": 1.79, "gap_is_direct": false, "least_direct_gap_eV": 1.8, "density_g_per_cm3": 3.97, "volume_Å3_per_atom": 35.47, "magnetic_order": "ferromagnetic", "kind_of_order_is_decided_in_this_method": false, "net_moment_μB_per_formula_unit": 2.0, "band_gap_with_spin_orbit_eV": 1.43, "dimensions_of_bonding": 3, "is_polar": false, "nearest_neighbours_Å": {"Li–Br": 2.78, "U–Br": 2.79, "K–Br": 3.29}, "neighbours": {"K": "6 Br at 3.29 Å [KBr₆ octahedron, angles 87 to 93°]", "Li": "6 Br at 2.78 Å [LiBr₆ octahedron, angles 85 to 96°]", "U": "6 Br at 2.79 Å [UBr₆ octahedron, angles 84 to 96°]", "Br": "1 Li at 2.78 Å, 1 U at 2.79 Å and 1 K at 3.29 Å"}, "lowest_mixture_of_other_formulas": [{"formula": "K2UBr6", "space_group": "P2_1/c", "share_of_atoms": 0.5, "formation_energy_eV_per_atom": -1.836, "structure_is_from": "Alexandria"}, {"formula": "Li2UBr6", "space_group": "P-31c", "share_of_atoms": 0.5, "formation_energy_eV_per_atom": -1.682, "structure_is_from": "the Materials Project"}], "energy_above_that_mixture_meV_per_atom": 10}, "structure": {"cell": {"a": 7.138, "c": 14.47}, "sites": [["K", "2b", 0, 0, 0], ["Li", "2c", "1/3", "2/3", 0.25], ["U", "2d", "2/3", "1/3", 0.25], ["Br", "12i", -0.0019, 0.3646, 0.6386]], "relaxed_in": "r²SCAN+U (U = 1 eV on uranium)", "before_relaxation": {"source": "a calculated one from the Alexandria database", "space_group": "P-31c", "cell": {"a": 7.196, "c": 14.749}, "sites": [["K", "2b", 0, 0, 0], ["Li", "2c", "1/3", "2/3", 0.25], ["U", "2d", "2/3", "1/3", 0.25], ["Br", "12i", 0.0007, 0.367, 0.6409]]}}, "notes_on_the_results": {"notes": ["Through its 6 Br, Li shares edges with 3 U. Through its 6 Br, U shares edges with 3 Li. That count leaves out K.", "The magnetic order is undecided, since the lowest states are too close to rank with confidence. The spins lie 7.1 Å or more apart and hardly couple, so they would be paramagnetic at all but the lowest temperatures.", "Occupations of the f shells' natural orbitals, out of 1 for each spin, with U = 1 eV on uranium: U, majority 1.00 × 2, 0.15 × 2, 0.07, 0.04 × 2 and minority 0.09 × 2, 0.08, 0.04 × 2, 0.02, 0.00. These 5f orbitals are found without spin–orbit coupling, which would mix them, so the real states are combinations of them.", "The electrons with a U may settle in several states, and this is the lowest that a search found in this cell.", "The band gap is indirect, from a point near k = (0.67, −0.33, 0.33) to M. Both edges of the gap belong to the majority spin. The least direct gap within one spin lies at a point near k = (0.63, −0.25, 0.01). Here k is in the reciprocal axes of the conventional cell."]}, "run_times": {"relaxation_and_ground_state": ["The learned potential PET-OMat, first guess at the structure, which DFT may not use (18 atoms): 7 s on 4 vCPUs (AMD EPYC).", "r²SCAN+U single point, 7 runs (18 atoms): from 23 s (32 k-points, light settings) to 71 s (32 k-points, spin-polarised, light settings) on 4 vCPUs (Intel Xeon), summing to 5.4 min.", "r²SCAN+U single point, 4 runs (36 atoms, 16 k-points, spin-polarised, light settings): 20 to 23 s each on 16 vCPUs, summing to 87 s.", "r²SCAN+U search for the lowest filling of the orbitals, 2 runs (18 atoms, 4 k-points, spin-polarised, light settings): 14 to 21 s each on 4 vCPUs (Intel Xeon).", "r²SCAN+U relaxation, 3 runs (18 atoms, spin-polarised): from 38 s (75 k-points, 2 steps) to 1.8 min (32 k-points, 9 steps) on 16 vCPUs (Intel Xeon), summing to 3.8 min.", "r²SCAN+U single point with band energies, 3 runs (18 atoms, spin-polarised): from 15 s (75 k-points, bands at 14 k-points) to 32 s (75 k-points, bands at 31 k-points) on 16 vCPUs, summing to 62 s.", "r²SCAN+U+SOC single point with band energies, 2 runs (18 atoms, 12 k-points): 96 s (bands at 12 k-points) and 9.7 min (with a search for the band edges over many further k-points) on 16 vCPUs (Intel Xeon).", "Together these used 5.1 vCPU-hours."]}}